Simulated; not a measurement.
{"property": "adsorption energy", "adsorbate": "SiF2", "adsorbate_name": "silicon difluoride", "adsorbate_formula": "F2Si", "surface": "Ru(0001), with a full layer of H in fcc hollows", "series": ["Adsorption of SiF2 on Ru(0001), changing how the surface is ended"], "definition": "The energy of the slab with one adsorbate, less those of the relaxed clean slab and the free adsorbate, so that a negative one means binding. It has no zero-point, thermal or spin–orbit term.", "method": "Plane-wave PAW DFT, with a dipole correction and Gaussian smearing of 0.2 eV, extrapolated to none. r²SCAN+rVV10 relaxed the slabs at a cutoff of 570 eV with a shifted 2×2 mesh, and their energies are single points with a shifted 3×3 mesh. rev-vdW-DF2 and vdW-DF2 each relaxed the lowest structure and its references again, with no search of its own (so a looser form may be lower in it) and with the slab scaled to its own lattice, at 510 eV (570 for vdW-DF2). The free adsorbate is in a box, at Γ with 0.01 eV of smearing. The DFT code's cutoffs are the middle of a smooth edge, and its single points have its search for lower electronic states. The slab's runs have no spin.", "slab": "The slab was cut from the bulk crystal, with 4 atomic layers. The lowest 2 are held at the bulk's places. Its cell has 64 Ru and 16 H, and one adsorbate on one side, which is 0.99 per nm².", "search": "The learned potential PET-MAD with D3 and another learned potential proposed poses from 208 starts and 24 further moves. DFT took a few steps in 7 trials, and went on to relax 2. The search was for the whole molecule, and didn't look for its reactions, whose products may lie much lower. Starts were put in contact, so a barrier may lie between the gas and a structure here.", "known_errors": "This sort of face wasn't checked against measurements. On others r²SCAN+rVV10 mostly bound small adsorbates too strongly, with mean errors of 23% for atoms, radicals and CO on bare metals, 31% for other molecules there and 41% on bare conducting compounds. Against the RPA on its own structures, on Cu, Ru, Mo and TiN, r²SCAN+rVV10 bound molecules more strongly by 0.42 eV on average (44%, in 38 cases), and atoms and radicals by 0.45 eV (12%, in 17). rev-vdW-DF2 did so by 21% and 13%. In 70 random cases, two searches that were at least as thorough as this one differed by over 0.05 eV in five (by up to 1.2 eV, or about 50%), and in a sixth only one of them found a minimum with the molecule whole. So a lower structure is missed in a few per cent or more. In 25 cases, 1.3 to 2 times the area moved the energy by 0.02 eV on average (1%), and 0.19 at most. On ten metallic faces two more held layers moved CO's and O's energies by 0.06 eV on average (2%), and by 0.13 at most.", "adsorption_energy_eV": {"r²SCAN+rVV10": -2.38, "rev-vdW-DF2": -1.88, "vdW-DF2": -1.22}, "agreement": "The 3 functionals agree on the sign. They span 1.16 eV, or 49% of r²SCAN+rVV10's value.", "in_r²SCAN+rVV10": {"geometry": {"about": "A bond here is a distance within 0.4 Å of the sum of two covalent radii, or 0.3 Å with H.", "binding": "Its Si is bonded to 1 H and 3 Ru of the surface. Within the slab 2 Ru–H bonds opened.", "bonds_to_the_surface": {"adsorbate Si (which had bonds to 2 F) to surface Ru (which had 3 H among its neighbours)": {"ang": [2.31, 2.46, 2.92], "bond_index_ICOBI": [0.64, 0.34, 0.12]}, "adsorbate Si (which had bonds to 2 F) to surface H (which had bonds to 3 Ru)": {"ang": [1.71], "bond_index_ICOBI": [0.38]}}, "height_of_its_lowest_Si_over_the_outermost_Ru_ang": 2.06, "its_most_changed_bonds_free_and_adsorbed_ang": {"Si–F": [[1.599, 1.593], [1.599, 1.594]]}, "angles_free_and_adsorbed_deg": {"at its bonded Si": [[100.6], [101.0]]}, "largest_move_in_the_slab_but_for_H_ang": {"Ru": 0.22}, "shortest_distance_to_its_periodic_images_ang": 8.7}, "parts_of_the_energy_eV": {"straining_the_slab": 1.0, "straining_the_adsorbate": 0.0, "joining_the_two_in_those_shapes": -3.38}, "rVV10's_term_within_the_whole_eV": -0.27, "bader_charges_e": {"net_on_the_adsorbate's_atoms": 0.66, "at_its_closest_bonds_before_and_after": {"surface H (which had bonds to 3 Ru)": [-0.25, -0.43], "adsorbate Si (which had bonds to 2 F)": [1.75, 2.4], "surface Ru (which had 3 H among its neighbours)": [0.21, -0.18]}}, "dipole_of_the_free_adsorbate_debye": 0.97, "work_function_clean_and_covered_eV": [5.08, 5.38], "d_band_centre_of_the_clean_site_from_the_fermi_level_eV": {"Ru": -1.82}, "vibrations": {"about": "Harmonic and unscaled. The slab is fixed but for atoms bonded to the adsorbate (unless 6.5 or more times as heavy as their partner), so some modes are partly the slab's. The zero-point change is with all of it fixed. The adsorbed list has only modes with over 12% of their kinetic energy on the adsorbate, so it may lack the Si–H stretching against the surface, in which mostly the slab's lighter atom moves. Modes against the surface are rough, and those under 100 cm⁻¹ aren't listed.", "free_per_cm": [864, 845, 340], "adsorbed_per_cm": [887, 861, 401, 323, 267, 217, 191, 172, 147, 124, 114], "change_of_zero_point_energy_on_adsorption_eV": 0.07}, "other_relaxed_structures": [{"binding": "Its Si is bonded to 3 Ru of the surface, in a hollow with an atom of the next layer beneath it. Within the slab 3 Ru–H bonds formed.", "closest_bonds": ["adsorbate Si (which had bonds to 2 F) to surface Ru (which had 3 H among its neighbours), 2.36 Å", "adsorbate Si (which had bonds to 2 F) to surface Ru (which had 3 H among its neighbours), 2.36 Å"], "energy_from_the_same_zero_eV": -2.09}], "structure": {"about": "In Å, from the slab's nearest atom, with z along the outward normal.", "cell_ang": [[10.788, 0.0, 0.0], [-5.394, 9.343, 0.0], [0.0, 0.0, 24.0]], "adsorbate": ["Si -0.70 1.55 0.19", "F -1.74 1.08 1.30", "F 0.43 2.23 1.09"], "nearest_atoms_of_the_slab": ["H 0.00 0.00 0.00", "Ru -1.51 2.36 -1.81", "H -2.88 1.65 -0.89", "Ru -0.15 0.03 -1.66", "H -1.57 3.85 -0.83", "H 1.19 3.93 -0.86", "H -1.57 -0.84 -0.88", "Ru 1.18 2.36 -1.90", "H 2.53 1.56 -0.85", "H 1.25 -0.84 -0.87", "Ru -2.91 -0.01 -1.89", "H -4.24 -0.77 -0.83", "Ru -0.17 4.69 -1.89"]}}, "as_the_other_functionals_relaxed_it": {"rev-vdW-DF2": {"lattice_longer_by_percent": 0.5, "bond_from_its_Si_to_Ru_ang": 2.32}, "vdW-DF2": {"lattice_longer_by_percent": 3.6, "binding": "Its Si is bonded to 1 H and 2 Ru of the surface, in a hollow with no atom of the next layer beneath it. Within the slab 2 Ru–H bonds opened.", "bond_from_its_Si_to_Ru_ang": 2.36}}, "orbital_levels_from_the_vacuum_eV": {"about": "An empty level within 1.2 eV of the vacuum is left out.", "r²SCAN+rVV10": {"free_adsorbate": {"highest_filled": -7.35, "lowest_empty": -2.88}}}, "runs_below": "They are those on the slab with its adsorbate, and any that ran out of memory. The references' had like inputs, and are left out with their warnings. The first steps were stopped after six on purpose, which the DFT code can call a failure.", "run_times": ["relaxations with a learned potential, and not DFT (83 atoms): 17 s on one shared H100.", "search for poses with the learned potential PET-MAD-S 1.6.0 and D3 (83 atoms): 368 s on 16 vCPUs (Intel Xeon).", "r²SCAN+rVV10 first steps from several poses in the DFT code, 2 runs (83 atoms): 358 to 2,580 s each on 8 vCPUs (AMD EPYC, Intel Xeon).", "r²SCAN+rVV10 forces at displaced structures, for vibrations, in the DFT code (83 atoms): 6,971 s on 8 vCPUs (Intel Xeon).", "r²SCAN+rVV10 single point, 2 runs (83 atoms): 463 to 605 s each on 8 vCPUs (AMD EPYC, Intel Xeon).", "rev-vdW-DF2 relaxation (83 atoms): 146 s on 8 vCPUs (Intel Xeon).", "rev-vdW-DF2 single point (83 atoms): 88 s on 8 vCPUs (AMD EPYC).", "vdW-DF2 relaxation (83 atoms): 385 s on 8 vCPUs (Intel Xeon).", "vdW-DF2 single point (83 atoms): 356 s on 8 vCPUs (Intel Xeon)."]}